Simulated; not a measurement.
{"title": "GeCl₂(g) → GeCl₂*, at the two atoms of the upper terrace's last dimer (bare Si and bare Si) on otherwise H-covered Si(001)-2×1 with rebonded SB steps", "sort": "addition to dangling bonds", "process": "epitaxy on Si from the vapour, or its doping, pretreatment or contamination", "equation": "GeCl₂(g) → GeCl₂*", "surface": "H-covered Si(001)-2×1 with rebonded SB steps: a strip of the top layer, three dimers long, that repeats every eight surface spacings. The steps cross its dimer rows, and the lower terrace's first atoms are bonded to their edges. Each dangling bond bears H, except at the reacting site. The site is the two atoms of the upper terrace's last dimer (Si and Si), which are bare. What it costs to uncover a site isn't counted. In the equation, * marks a group on the surface.", "molecules": ["dichlorogermylene"], "series": [{"series": "addition to dangling bonds, as the reaction changes (crystal: Si; face: (001)-2×1 with rebonded SB steps; cover of the other sites: H; at the two atoms of the upper terrace's last dimer (bare Si and bare Si))", "what_changes": "the reaction", "here": "GeCl₂(g) → GeCl₂*"}, {"series": "addition to dangling bonds, as the site changes (reaction: GeCl₂(g) → GeCl₂*; crystal: Si; face: (001)-2×1 with rebonded SB steps; cover of the other sites: H)", "what_changes": "the site", "here": "at the two atoms of the upper terrace's last dimer (bare Si and bare Si)"}, {"series": "addition to dangling bonds, as the cover of the other sites changes (reaction: GeCl₂(g) → GeCl₂*; crystal: Si; face: (001)-2×1 with rebonded SB steps; at the two atoms of the upper terrace's last dimer (bare Si and bare Si))", "what_changes": "the cover of the other sites", "here": "H"}], "method": {"slab": "The slab has 7 atomic layers, and was built at the bulk's r²SCAN+rVV10 lattice constants. Its lowest two layers are held, as is the underside's ending of H. The top's reconstruction and cover were chosen, and weren't tested against others. For this record DFT relaxed all but the 128 held atoms of the slab's 294 (Si₂₀₄H₉₀), in a periodic cell of 15.37 by 30.75 Å at 90° (4.73 nm²) that is 25 Å high.", "dft": "Plane-wave PAW DFT in our DFT code, with a cutoff of 510 eV (around which the plane waves fade out), the single k-point (0.25, 0.25), Gaussian smearing of 0.02 eV and a dipole correction. Each gas is one molecule in a box, at the same cutoff. Structures were converged on r²SCAN+rVV10's own forces, to 0.03 eV/Å unless a doubt says otherwise, by our optimiser, in which a learned potential only chooses the next point. Each energy is then a single point with a search for lower electronic states, magnetic ones included. The values in HSE06-D3(BJ), rev-vdW-DF2 and RPBE are such single points on r²SCAN+rVV10's structures, and not those methods' own minima or saddles. RPBE has no dispersion term, so can put a state that dispersion binds, as it does a large adsorbed molecule, far too high.", "search": "Paths were searched with the potential PET-MAD (PET-MAD-S 1.6, learned from r²SCAN without spin), with D3(BJ) added. From 1 choice of reacting atoms it relaxed 95 poses with the bonds half made, tried to climb from 2 of them to saddles, and drove the bonds from 10 other starts, and found 10 paths, repeats included. 3 of the lowest paths were then tried in DFT. The record gives one that runs downhill from the gas if there is one, and otherwise the lowest, preferring those without side reactions. Each saddle has a negative curvature in DFT, and was followed down on both sides. A lower path, or another reaction altogether, may exist. Any barrier between the gas and the path's start wasn't searched for in DFT.", "clusters": "A value “on a cluster” is the slab's in HSE06-D3(BJ), plus the named method's less HSE06-D3(BJ)'s on H14Cl2GeSi10, which is cut from each structure around the reacting atoms, with H on its 14 cut bonds. A gas is its own cluster. Those runs are our DFT code's, all-electron and scalar-relativistic, with the functionals in x2c-TZVPPall with added diffuse functions, and with no counterpoise correction. Whatever the cluster leaves out, such as most of a molecule's binding by dispersion, stays the hybrid's. As a test of the cut, the change from r²SCAN+rVV10 to HSE06-D3(BJ) in the barrier differs by 0.03 eV between cluster and slab, or 9% of that value.", "zero_point_terms": "They are harmonic, from the vibrations of 9 atoms at and around the reacting bonds, with all the others held. Each is for r²SCAN+rVV10's own states, and needn't suit a method whose value is between others."}, "known_errors": ["This sort of step missed our check against measurements. Against the measured activation energy of acetylene's sticking on Si(001), with zero-point terms added and the lowest of our mechanisms, r²SCAN+rVV10 was 0.50 eV too low (311% of its size). On the same structures the error was 0.48 eV (302%) in HSE06-D3(BJ), 0.41 eV (255%) in rev-vdW-DF2, 0.01 eV (6%) in RPBE. An apparent activation energy of sticking is only a rough measure of the saddle's energy from the gas.", "In 94 random steps of this kind, a second search with two to four times the tries found a path more than 0.1 eV lower, or one with no barrier, in 6, where barriers averaged 1.0 eV. Six slower ones hadn't ended, and neither search can find a mechanism that wasn't among its routes.", "On our structures, mostly of non-metals, VASP's single points repeated 133 of r²SCAN+rVV10's barriers to 0.008 eV on average (1% of their mean size), and 159 reaction energies to 0.012 eV (1%). A finer k-mesh moved such values by under 0.01 eV on average (under 1%), and by 0.17 eV at most.", "Energies are electronic ones, extrapolated to no smearing, with no zero-point, thermal or entropy terms and no spin–orbit coupling. They hold for this slab and coverage, and the slab's size wasn't varied for this case."], "doubts": ["Some of these results are doubtful; see the notes after them."], "reacting_bonds": {"site_and_mechanism": "the Ge atom bridges the two sites", "bonds_to_form": ["Ge295–Si3", "Ge295–Si4"]}, "outcome": "One saddle was found on the path.", "values": [{"quantity": "barrier", "definition": "The energy of the saddle less that of the adsorbed complex. The path itself starts 0.04 eV above the latter, and no barrier between those two was calculated.", "eV": {"r²SCAN+rVV10": 0.34, "HSE06-D3(BJ)": 0.35, "rev-vdW-DF2": 0.33, "RPBE": 0.12, "ωB97M-V on a cluster": 0.35}, "agreement": "The slab's 3 methods with dispersion span 0.02 eV, or 6% of r²SCAN+rVV10's value.", "zero_point_term_to_add_eV": {"r²SCAN+rVV10": -0.01}}, {"quantity": "saddle's energy from the gas", "definition": "The energy of the saddle less that of the reactants apart. It's negative where the saddle lies below the gas's level.", "eV": {"r²SCAN+rVV10": -1.05, "HSE06-D3(BJ)": -1.13, "rev-vdW-DF2": -0.96, "RPBE": -0.45, "ωB97M-V on a cluster": -1.02}, "agreement": "The slab's 3 methods with dispersion agree on the sign, and span 0.17 eV, or 16% of r²SCAN+rVV10's value. RPBE, without dispersion, has the same sign as r²SCAN+rVV10.", "zero_point_term_to_add_eV": {"r²SCAN+rVV10": 0.01}}, {"quantity": "reverse barrier", "definition": "The energy of the saddle less that of the path's end.", "eV": {"r²SCAN+rVV10": 0.86, "HSE06-D3(BJ)": 0.82, "rev-vdW-DF2": 0.57, "RPBE": 0.69, "ωB97M-V on a cluster": 0.69}, "agreement": "The slab's 3 methods with dispersion span 0.29 eV, or 34% of r²SCAN+rVV10's value.", "zero_point_term_to_add_eV": {"r²SCAN+rVV10": -0.03}}, {"quantity": "adsorption energy, with a bond of the step's already formed", "definition": "The energy of the adsorbed complex less that of the reactants apart. In that state Si4–Ge295 formed already, so the step has begun. Only places near the reacting sites were searched.", "eV": {"r²SCAN+rVV10": -1.39, "HSE06-D3(BJ)": -1.49, "rev-vdW-DF2": -1.29, "RPBE": -0.57, "ωB97M-V on a cluster": -1.37}, "agreement": "The slab's 3 methods with dispersion agree on the sign, and span 0.20 eV, or 14% of r²SCAN+rVV10's value. RPBE, without dispersion, has the same sign as r²SCAN+rVV10.", "zero_point_term_to_add_eV": {"r²SCAN+rVV10": 0.02}}, {"quantity": "reaction energy", "definition": "The energy of the path's end less that of the reactants apart. It's negative where the step releases energy. The product is the minimum in which this path ends, and may not be the lowest.", "eV": {"r²SCAN+rVV10": -1.91, "HSE06-D3(BJ)": -1.95, "rev-vdW-DF2": -1.53, "RPBE": -1.15, "ωB97M-V on a cluster": -1.71}, "agreement": "The slab's 3 methods with dispersion agree on the sign, and span 0.42 eV, or 22% of r²SCAN+rVV10's value. RPBE, without dispersion, has the same sign as r²SCAN+rVV10.", "zero_point_term_to_add_eV": {"r²SCAN+rVV10": 0.04}}], "rate_constants": {"about": "log₁₀ of rates in s⁻¹ over one saddle at one site, by harmonic transition-state theory. Each takes its method's energies, and r²SCAN+rVV10's quantum vibrations of the atoms that the zero-point terms cover, with those under 50 cm⁻¹ raised to that. The spread is that of the methods with dispersion. It isn't the whole error, since tunnelling, other paths, anharmonic motion and the other atoms' entropy are left out. None is given where a barrier is too low for the theory, or from a molecule that the method binds by under 3kT. They haven't been checked against measurements, and aren't rates of growth or etching.", "tables": [{"of": "From the adsorbed complex over the saddle. The molecule can desorb instead, so this doesn't rank gases by how readily they react.", "rates": [{"celsius": 400, "log10_per_second": {"r²SCAN+rVV10": 10.0, "HSE06-D3(BJ)": 9.9, "rev-vdW-DF2": 10.1, "RPBE": 11.7, "ωB97M-V on a cluster": 9.9}, "spread_in_decades": 0.2}, {"celsius": 600, "log10_per_second": {"r²SCAN+rVV10": 10.6, "HSE06-D3(BJ)": 10.5, "rev-vdW-DF2": 10.7, "RPBE": 11.9, "ωB97M-V on a cluster": 10.5}, "spread_in_decades": 0.2}, {"celsius": 800, "log10_per_second": {"r²SCAN+rVV10": 11.0, "HSE06-D3(BJ)": 10.9, "rev-vdW-DF2": 11.0, "RPBE": 12.0, "ωB97M-V on a cluster": 10.9}, "spread_in_decades": 0.1}, {"celsius": 1000, "log10_per_second": {"r²SCAN+rVV10": 11.2, "HSE06-D3(BJ)": 11.1, "rev-vdW-DF2": 11.2, "RPBE": 12.1, "ωB97M-V on a cluster": 11.2}, "spread_in_decades": 0.1}]}, {"of": "Backwards from the path's end over the saddle.", "rates": [{"celsius": 400, "log10_per_second": {"r²SCAN+rVV10": 6.7, "HSE06-D3(BJ)": 7.1, "rev-vdW-DF2": 8.9, "RPBE": 8.0, "ωB97M-V on a cluster": 8.0}, "spread_in_decades": 2.2}, {"celsius": 600, "log10_per_second": {"r²SCAN+rVV10": 8.2, "HSE06-D3(BJ)": 8.5, "rev-vdW-DF2": 9.9, "RPBE": 9.2, "ωB97M-V on a cluster": 9.2}, "spread_in_decades": 1.7}, {"celsius": 800, "log10_per_second": {"r²SCAN+rVV10": 9.1, "HSE06-D3(BJ)": 9.3, "rev-vdW-DF2": 10.5, "RPBE": 9.9, "ωB97M-V on a cluster": 9.9}, "spread_in_decades": 1.4}, {"celsius": 1000, "log10_per_second": {"r²SCAN+rVV10": 9.8, "HSE06-D3(BJ)": 9.9, "rev-vdW-DF2": 10.9, "RPBE": 10.5, "ωB97M-V on a cluster": 10.5}, "spread_in_decades": 1.1}]}]}, "notes": ["In the potential, 2 of the 10 paths that were found reached the product with no saddle.", "HSE06-D3(BJ)'s values, and those on a cluster that build on them, are less sure, since the program warned of the saddle and the adsorbed complex (dispersion reference change)."], "states": {"about": "All of these are r²SCAN+rVV10's, unless a key names another method. An atom's number is its place in the cell, and a bonded neighbour is any atom within about 1.3 times the sum of the covalent radii, which at a saddle can be a mere contact. Energies count from the surface before the step, with any arriving gas far away. An imaginary wavenumber is from DFT's curvature along a direction that the optimiser's model gave, so its size is a lower limit. Bader's charges are left out where their basins were doubtful, and on a slab with covalent bonds between like atoms, where their signs can mislead. Löwdin's are on another scale, and are too positive by the electrons that their orbitals miss, as their mean shows. Atoms' moments are Hirshfeld's. A slab's gap and edges are those of the whole thin slab at its k-points, surface states and underside included, so they aren't the material's own. Those points omit Γ, so they can overstate even the slab's gap, and serve only to compare states. Where a molecule has no bound empty level, its LUMO is a state of its box. The dipole is the whole cell's, and is positive where its positive end is on top.", "in_order": [{"state": "the surface before the step", "is": "a minimum", "bonded_neighbours_Å": {"Si3": "Si4 2.25, Si27 2.40, Si31 2.41", "Si4": "Si3 2.25, Si32 2.42, Si28 2.43"}, "loewdin_charges_e": {"Si3": 0.1, "Si4": -0.06, "mean of all atoms": 0.04}, "moments_muB": {"cell": 0.0, "Si4": -0.17, "Si3": 0.15}, "gap_eV": {"r²SCAN+rVV10": 0.88, "HSE06-D3(BJ)": 1.2}, "band_edges_from_the_vacuum_eV": {"r²SCAN+rVV10": {"highest_filled": -4.82, "lowest_empty": -3.94}, "HSE06-D3(BJ)": {"highest_filled": -4.94, "lowest_empty": -3.75}}, "dipole_e_Å": 0.43}, {"state": "the arriving gas", "is": "a molecule of GeCl₂", "bonded_neighbours_Å": {"Ge295": "Cl296 2.18, Cl297 2.18"}, "loewdin_charges_e": {"Ge295": 0.61, "mean of all atoms": 0.05}, "homo_lumo_gap_eV": {"r²SCAN+rVV10": 3.62, "HSE06-D3(BJ)": 4.37}}, {"state": "the adsorbed complex", "is": "a minimum off the path, the lowest that was found with the gas whole, which may lie at another site", "energy_eV": -1.39, "lengths_Å": {"Ge295–Si4": 2.52, "Cl297–Si4": 3.32}, "bonded_neighbours_Å": {"Si4": "Si3 2.37, Si28 2.43, Si32 2.47, Ge295 2.52", "Ge295": "Cl296 2.30, Cl297 2.32, Si4 2.52", "Cl297": "Ge295 2.32"}, "loewdin_charges_e": {"Si4": 0.04, "Ge295": 0.33, "Cl297": -0.34, "mean of all atoms": 0.04}, "gap_eV": {"r²SCAN+rVV10": 0.75, "HSE06-D3(BJ)": 1.15}, "dipole_e_Å": -0.19}, {"state": "the path's start", "is": "a minimum", "energy_eV": -1.34, "lengths_Å": {"Ge295–Si3": 4.06, "Ge295–Si4": 2.57}}, {"state": "the saddle", "is": "a saddle", "energy_eV": -1.05, "lengths_Å": {"Ge295–Si3": 3.22, "Ge295–Si4": 2.51}, "imaginary_wavenumber_per_cm": 55, "bonded_neighbours_Å": {"Si3": "Si27 2.35, Si4 2.41, Si31 2.44, Si59 2.91", "Si4": "Si3 2.41, Si28 2.45, Si32 2.48, Ge295 2.51", "Ge295": "Cl296 2.23, Cl297 2.31, Si4 2.51"}, "loewdin_charges_e": {"Si3": 0.27, "Si4": 0.04, "Ge295": 0.31, "mean of all atoms": 0.04}, "gap_eV": {"r²SCAN+rVV10": 0.7, "HSE06-D3(BJ)": 1.13}, "dipole_e_Å": -0.47}, {"state": "the path's end", "is": "a minimum", "energy_eV": -1.91, "lengths_Å": {"Ge295–Si3": 2.39, "Ge295–Si4": 2.39}, "bonded_neighbours_Å": {"Si3": "Ge295 2.39, Si27 2.43, Si31 2.44, Si4 2.46", "Si4": "Ge295 2.39, Si28 2.43, Si32 2.44, Si3 2.46", "Ge295": "Cl297 2.17, Cl296 2.17, Si3 2.39, Si4 2.39"}, "loewdin_charges_e": {"Si3": 0.02, "Si4": 0.02, "Ge295": 0.55, "mean of all atoms": 0.04}, "gap_eV": {"r²SCAN+rVV10": 1.44, "HSE06-D3(BJ)": 1.87}, "dipole_e_Å": -0.06}]}, "structures": {"about": "Positions in Å of the reacting groups and the atoms that hold them, with the vacuum along +z. The slab is periodic in its plane, so two bonded atoms may be printed a cell apart. The minima and saddles are r²SCAN+rVV10's.", "the path's start": "Si3 8.61 15.01 14.45; Si4 10.92 15.03 14.95; Si27 7.69 13.03 13.57; Si28 11.50 13.12 13.58; Si31 7.80 17.20 13.76; Si32 11.44 17.17 13.83; Si59 9.64 13.42 12.20; Ge295 11.35 14.09 17.30; Cl296 13.17 12.94 16.48; Cl297 9.76 12.51 16.76", "the saddle": "Si3 8.59 15.01 14.44; Si4 10.94 15.04 14.99; Si27 7.68 13.02 13.57; Si28 11.52 13.10 13.61; Si31 7.79 17.21 13.75; Si32 11.44 17.17 13.82; Si59 9.65 13.44 12.24; Ge295 10.04 14.70 17.31; Cl296 11.93 14.54 18.48; Cl297 9.80 12.50 16.64", "the path's end": "Si3 8.38 15.08 14.77; Si4 10.84 15.08 14.78; Si27 7.73 13.08 13.55; Si28 11.49 13.08 13.55; Si31 7.79 17.24 13.80; Si32 11.43 17.24 13.80; Si59 9.61 13.39 12.18; Ge295 9.60 15.02 16.82; Cl296 9.60 16.63 18.28; Cl297 9.60 13.12 17.88"}, "notes_on_the_results": {"doubts": ["Another proposed path, which might be lower, came to nothing in DFT. It reacted in another way first."]}, "run_times": ["relaxations with the learned potential PET-MAD and D3(BJ) (294 atoms): 118 s on 8 vCPUs (AMD EPYC).", "search for the step's paths with the learned potential PET-MAD and D3(BJ) (297 atoms): 2,598 s on 16 vCPUs (Intel Xeon).", "r²SCAN+rVV10 relaxation in our DFT code, with the learned potential PET-MAD choosing the steps, 2 runs (294 atoms): 231 to 253 s each on 16 vCPUs (AMD EPYC).", "a run of our DFT code that needed more memory, 4 runs (294 to 297 atoms): 174 to 803 s each on 16 vCPUs (AMD EPYC, Intel Xeon).", "r²SCAN+rVV10 single point in our DFT code, with a search for lower electronic states, 6 runs (294 to 297 atoms): 373 to 3,103 s each on 32 vCPUs (AMD EPYC, Intel Xeon).", "r²SCAN+rVV10 relaxation of a molecule in our DFT code, with the learned potential PET-MAD choosing the steps (3 atoms): 22 s on 8 vCPUs (Intel Xeon).", "r²SCAN+rVV10 single point of a molecule in our DFT code, with a search for lower electronic states (3 atoms): 21 s on 8 vCPUs (AMD EPYC).", "r²SCAN+rVV10 search for saddles and their ends in our DFT code, with the learned potential PET-MAD choosing the steps (297 atoms): 9,425 s on 32 vCPUs (AMD EPYC).", "r²SCAN+rVV10 relaxation in our DFT code, with the learned potential PET-MAD choosing the steps (297 atoms): 341 s on 32 vCPUs (Intel Xeon).", "rev-vdW-DF2 single point of a molecule in our DFT code, with a search for lower electronic states (3 atoms): 19 s on 8 vCPUs (AMD EPYC).", "RPBE single point of a molecule in our DFT code, with a search for lower electronic states (3 atoms): 12 s on 8 vCPUs (AMD EPYC).", "HSE06-D3(BJ) single point of a molecule in our DFT code, with a search for lower electronic states (3 atoms): 21 s on 8 vCPUs (AMD EPYC).", "rev-vdW-DF2 single point in our DFT code, with a search for lower electronic states (294 atoms): 308 s on 32 vCPUs (AMD EPYC).", "RPBE single point in our DFT code, with a search for lower electronic states (294 atoms): 599 s on 16 vCPUs (Intel Xeon).", "HSE06-D3(BJ) single point in our DFT code, with a search for lower electronic states (294 atoms): 80 s on one H100.", "rev-vdW-DF2 single points on 3 structures in our DFT code, with a search for lower electronic states (297 atoms): 671 s on 32 vCPUs (Intel Xeon).", "RPBE single points on 3 structures in our DFT code, with a search for lower electronic states (297 atoms): 832 s on 16 vCPUs (Intel Xeon).", "HSE06-D3(BJ) single points on 3 structures in our DFT code, with a search for lower electronic states (297 atoms): 6,477 s on 32 vCPUs (Intel Xeon).", "r²SCAN+rVV10 force constants by finite differences in our DFT code, 4 runs (294 to 297 atoms): 1,394 to 5,035 s each on 16 vCPUs (AMD EPYC, AMD EPYC 9755, Intel Xeon).", "r²SCAN+rVV10 force constants by finite differences in our DFT code (3 atoms): 50 s on 8 vCPUs (AMD EPYC).", "single points of a molecule or a capped cluster in HSE06-D3(BJ), ωB97M-V, r²SCAN+rVV10, in a triple-zeta basis, in our DFT code, 5 runs (3 to 27 atoms): 7 to 88 s each on 8 vCPUs (AMD EPYC, AMD EPYC 9755)."]}